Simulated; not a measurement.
{"series": "Ions by the loss of Cl from SiCl2(OH)ₙ, in the gas", "what_changes": "the number of OH ligands, n", "about": "These values are gathered from the members' own records, and the series may have further members that aren't given here. A pair of members is compared in the methods that have both. The methods disagree on it if two put it in opposite orders, each by more than any stated margin, and it's otherwise too close to tell if one is within that margin. Signs are counted likewise. A percentage is null where the mean size is within the margin. Agreement between methods doesn't show that they're right.", "quantities": [{"quantity": "the threshold at 0 K of dissociative attachment, with the electron on what is lost, in eV", "methods_and_checks": ["A threshold is the least energy that an electron has to bring for the parts at rest, with no barrier or resonance calculated, and a negative one means that the step gives out energy. Single points in PySCF, in a triple-zeta basis with diffuse functions (quadruple zeta for CCSD(T)), on ωB97X-D3(BJ) structures, with a shared spin–orbit shift and, unless the value is vertical, zero-point energy. A member may never have been made. Each ion has the lowest form that any start reached. Other isomers weren't searched for, and may lie lower. Thresholds of attachment aren't checked against measurements."], "members": [{"member": "e⁻ + SiCl2 → SiCl + Cl⁻", "ωB97M-V": 0.96, "PBE0-D3(BJ)": 0.88, "r²SCAN-D4": 0.86, "B2GP-PLYP-D3(BJ)": 0.87, "CCSD(T)": 0.89}, {"member": "e⁻ + SiCl2(OH) → SiCl(OH) + Cl⁻", "ωB97M-V": -1.02, "PBE0-D3(BJ)": -0.65, "r²SCAN-D4": -0.54, "B2GP-PLYP-D3(BJ)": -0.81, "CCSD(T)": -0.87}, {"member": "e⁻ + SiCl2(OH)2 → SiCl(OH)2 + Cl⁻", "ωB97M-V": 1.41, "PBE0-D3(BJ)": 1.29, "r²SCAN-D4": 1.22, "B2GP-PLYP-D3(BJ)": 1.34, "CCSD(T)": 1.41}], "agreement": {"margin": 0.05, "all methods": {"on_each_member's_sign": {"agree": 3, "disagree": 0}, "on_each_pair's_order": {"agree": 3, "disagree": 0}}, "PBE0-D3(BJ) against ωB97M-V": {"on_each_member's_sign": {"agree": 3, "disagree": 0}, "on_each_pair's_order": {"agree": 3, "disagree": 0}, "mean_difference": 0.0567, "mean_absolute_difference_as_percent_of_the_mean_size": 16.8, "mean_absolute_difference_in_changes_between_members_as_percent_of_their_mean_size": 20.2}, "r²SCAN-D4 against ωB97M-V": {"on_each_member's_sign": {"agree": 3, "disagree": 0}, "on_each_pair's_order": {"agree": 3, "disagree": 0}, "mean_difference": 0.0633, "mean_absolute_difference_as_percent_of_the_mean_size": 22.7, "mean_absolute_difference_in_changes_between_members_as_percent_of_their_mean_size": 27.6}, "B2GP-PLYP-D3(BJ) against ωB97M-V": {"on_each_member's_sign": {"agree": 3, "disagree": 0}, "on_each_pair's_order": {"agree": 3, "disagree": 0}, "mean_difference": 0.0167, "mean_absolute_difference_as_percent_of_the_mean_size": 10.9, "mean_absolute_difference_in_changes_between_members_as_percent_of_their_mean_size": 12.3}, "CCSD(T) against ωB97M-V": {"on_each_member's_sign": {"agree": 3, "disagree": 0}, "on_each_pair's_order": {"agree": 3, "disagree": 0}, "mean_difference": 0.0267, "mean_absolute_difference_as_percent_of_the_mean_size": 6.5, "mean_absolute_difference_in_changes_between_members_as_percent_of_their_mean_size": 9.1}}}, {"quantity": "the threshold at 0 K of dissociative ionisation, in eV", "methods_and_checks": ["A threshold is the least energy that an electron has to bring for the parts at rest, with no barrier or resonance calculated, and a negative one means that the step gives out energy. Single points in PySCF, in a triple-zeta basis with diffuse functions (quadruple zeta for CCSD(T)), on ωB97X-D3(BJ) structures, with a shared spin–orbit shift and, unless the value is vertical, zero-point energy. A member may never have been made. Each ion has the lowest form that any start reached. Other isomers weren't searched for, and may lie lower. The check that follows covers only the members that are marked as within it. On 16 measured thresholds of dissociative ionisation (of halomethanes, three hydrides and three carbonyls), ωB97M-V is off by a mean of 0.25 eV (2.1%), which passes the limit of 3% that was set beforehand, as do its trends."], "members": [{"member": "e⁻ + SiCl2 → SiCl⁺ + Cl + 2 e⁻", "ωB97M-V": 11.66, "PBE0-D3(BJ)": 11.85, "r²SCAN-D4": 11.92, "B2GP-PLYP-D3(BJ)": 11.66, "CCSD(T)": 11.71}, {"member": "e⁻ + SiCl2(OH) → SiCl(OH)⁺ + Cl + 2 e⁻", "ωB97M-V": 12.01, "PBE0-D3(BJ)": 12.14, "r²SCAN-D4": 12.15, "B2GP-PLYP-D3(BJ)": 12.01, "CCSD(T)": 12.09}, {"member": "e⁻ + SiCl2(OH)2 → SiCl(OH)2⁺ + Cl + 2 e⁻", "ωB97M-V": 12.02, "PBE0-D3(BJ)": 12.05, "r²SCAN-D4": 12.08, "B2GP-PLYP-D3(BJ)": 11.95, "CCSD(T)": 12.06}], "agreement": {"margin": 0.05, "all methods": {"on_each_member's_sign": {"agree": 3, "disagree": 0}, "on_each_pair's_order": {"agree": 2, "disagree": 0, "too_close_to_tell": 1}}, "PBE0-D3(BJ) against ωB97M-V": {"on_each_member's_sign": {"agree": 3, "disagree": 0}, "on_each_pair's_order": {"agree": 2, "disagree": 0, "too_close_to_tell": 1}, "mean_difference": 0.117, "mean_absolute_difference_as_percent_of_the_mean_size": 1.0, "mean_absolute_difference_in_changes_between_members_as_percent_of_their_mean_size": 44.4}, "r²SCAN-D4 against ωB97M-V": {"on_each_member's_sign": {"agree": 3, "disagree": 0}, "on_each_pair's_order": {"agree": 2, "disagree": 0, "too_close_to_tell": 1}, "mean_difference": 0.153, "mean_absolute_difference_as_percent_of_the_mean_size": 1.3, "mean_absolute_difference_in_changes_between_members_as_percent_of_their_mean_size": 55.6}, "B2GP-PLYP-D3(BJ) against ωB97M-V": {"on_each_member's_sign": {"agree": 3, "disagree": 0}, "on_each_pair's_order": {"agree": 2, "disagree": 0, "too_close_to_tell": 1}, "mean_difference": -0.0233, "mean_absolute_difference_as_percent_of_the_mean_size": 0.2, "mean_absolute_difference_in_changes_between_members_as_percent_of_their_mean_size": 19.4}, "CCSD(T) against ωB97M-V": {"on_each_member's_sign": {"agree": 3, "disagree": 0}, "on_each_pair's_order": {"agree": 2, "disagree": 0, "too_close_to_tell": 1}, "mean_difference": 0.0567, "mean_absolute_difference_as_percent_of_the_mean_size": 0.5, "mean_absolute_difference_in_changes_between_members_as_percent_of_their_mean_size": 11.1}}}, {"quantity": "the threshold at 0 K of dissociative attachment, with the electron on what remains, in eV", "methods_and_checks": ["A threshold is the least energy that an electron has to bring for the parts at rest, with no barrier or resonance calculated, and a negative one means that the step gives out energy. Single points in PySCF, in a triple-zeta basis with diffuse functions (quadruple zeta for CCSD(T)), on ωB97X-D3(BJ) structures, with a shared spin–orbit shift and, unless the value is vertical, zero-point energy. A member may never have been made. Each ion has the lowest form that any start reached. Other isomers weren't searched for, and may lie lower. Thresholds of attachment aren't checked against measurements."], "members": [{"member": "e⁻ + SiCl2 → SiCl⁻ + Cl", "ωB97M-V": 3.43, "PBE0-D3(BJ)": 3.1, "r²SCAN-D4": 3.07, "B2GP-PLYP-D3(BJ)": 3.22, "CCSD(T)": 3.18}, {"member": "e⁻ + SiCl2(OH) → SiCl(OH)⁻ + Cl", "ωB97M-V": 2.24, "PBE0-D3(BJ)": 2.32, "r²SCAN-D4": 2.44, "B2GP-PLYP-D3(BJ)": 2.3, "CCSD(T)": 2.24}, {"member": "e⁻ + SiCl2(OH)2 → SiCl(OH)2⁻ + Cl", "ωB97M-V": 2.84, "PBE0-D3(BJ)": 2.92, "r²SCAN-D4": 3.02, "B2GP-PLYP-D3(BJ)": 2.89, "CCSD(T)": 2.89}], "agreement": {"margin": 0.05, "all methods": {"on_each_member's_sign": {"agree": 3, "disagree": 0}, "on_each_pair's_order": {"agree": 2, "disagree": 0, "too_close_to_tell": 1}}, "PBE0-D3(BJ) against ωB97M-V": {"on_each_member's_sign": {"agree": 3, "disagree": 0}, "on_each_pair's_order": {"agree": 3, "disagree": 0}, "mean_difference": -0.0567, "mean_absolute_difference_as_percent_of_the_mean_size": 5.8, "mean_absolute_difference_in_changes_between_members_as_percent_of_their_mean_size": 34.5}, "r²SCAN-D4 against ωB97M-V": {"on_each_member's_sign": {"agree": 3, "disagree": 0}, "on_each_pair's_order": {"agree": 2, "disagree": 0, "too_close_to_tell": 1}, "mean_difference": 0.00667, "mean_absolute_difference_as_percent_of_the_mean_size": 8.7, "mean_absolute_difference_in_changes_between_members_as_percent_of_their_mean_size": 47.1}, "B2GP-PLYP-D3(BJ) against ωB97M-V": {"on_each_member's_sign": {"agree": 3, "disagree": 0}, "on_each_pair's_order": {"agree": 3, "disagree": 0}, "mean_difference": -0.0333, "mean_absolute_difference_as_percent_of_the_mean_size": 3.8, "mean_absolute_difference_in_changes_between_members_as_percent_of_their_mean_size": 22.7}, "CCSD(T) against ωB97M-V": {"on_each_member's_sign": {"agree": 3, "disagree": 0}, "on_each_pair's_order": {"agree": 3, "disagree": 0}, "mean_difference": -0.0667, "mean_absolute_difference_as_percent_of_the_mean_size": 3.5, "mean_absolute_difference_in_changes_between_members_as_percent_of_their_mean_size": 25.2}}}]}